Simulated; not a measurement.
{"formula": "PtTe2", "space_group": "P6_3mc", "property": "optical response and colour of a metal", "method": {"name": "r²SCAN+rVV10", "program": "dft", "known_error": "In our tests on 21 metals, its reflectance near 633 nm missed the measured one by 4 percentage points in the median, but by 19 to 28 in copper, TiN and AuAl₂, and in an earlier test by 38 in VN."}, "notes": ["The spectrum is that of independent particles, without local fields or spin–orbit coupling. The free electrons' damping isn't calculated, but taken as 0.1 eV. The transitions between bands are smeared by 0.1 eV, and their lifetimes, which would smooth peaks and dips, are left out.", "A reflectance is a flat surface's at normal incidence, and the colour is that of its mirror reflection in daylight. They and ε are means over polarisations. The film is free-standing and has that mean ε, and the sunlight is AM1.5G. The sphere is far smaller than the wavelength, and a value for a range is a mean over photon energy. The dip is the lowest clear local minimum from 390 to 750 nm, and its place is only rough.", "Local fields would change ε most for light polarised perpendicular to its layers.", "The lowest plasmon is taken as the first energy at which ε₁ rises through zero with an ε₂ under 2, or under 5 if that zero is sharp. The strongest peak of energy loss can lie far higher. Over 8 eV ε₁ often grazes zero, so the plasmon can be many eV wide, and another zero could have counted. Its energy hasn't been tested against measurement."], "structure": {"cell": {"a": 3.996, "c": 11.471}, "sites": [["Pt", "2b", "1/3", "2/3", 0], ["Te", "2a", 0, 0, 0.1213], ["Te", "2b", "1/3", "2/3", 0.3795]], "relaxed_in": "r²SCAN+rVV10", "starting_structure": "a calculated one from the Open Quantum Materials Database"}, "values": {"unscreened_plasma_energy_of_free_electrons_eV": 2.3, "polarisation_of_plasmon_and_onset": "none, as they are those of the mean ε", "lowest_plasmon_eV": 18.71, "interband_onset_eV": null, "reflectance_percent": {"450 nm": 58, "550 nm": 52, "633 nm": 53, "650 nm": 52}, "permittivity_at_633_nm": {"ε1": 4.8, "ε2": 23}, "dip_in_reflectance": {"wavelength_nm": 560, "reflectance_percent": 51}, "interband_ε2": {"0.5 eV": 10, "0.75 eV": 22, "1 eV": 28, "1.25 eV": 25, "1.5 eV": 32, "2 eV": 23, "3 eV": 13, "5 eV": 8.5}, "colour_CIELAB": {"L*": 77, "a*": 2, "b*": -5, "C*": 5}, "sunlight_absorbed_by_an_opaque_piece_percent": 46, "daylight_through_a_10_nm_film_percent": 21, "width_of_hyperbolic_range_eV": 0.0, "absorption_of_a_small_sphere_in_water_um2_per_um3": {"400 to 700 nm": 13, "700 to 1350 nm": 4.0}, "mean_interband_ε2_from_800_to_2500_nm": 24}, "measured": ["Measured on PtTe2 (P-3m1): plasma energy 3.43 eV (in the basal plane, 10 K, Drude-Lorentz fit to infrared conductivity).", "Measured on PtTe2 (P-3m1): plasma energy 3.43 eV (in the basal plane, at 10 K, from infrared reflectivity, on a single crystal)."], "ground_state": {"method": "r²SCAN+rVV10", "program": "dft", "energy_above_hull_meV_per_atom": 13, "magnetic_order": "none"}, "notes_on_the_results": {"notes": ["The mean ε₁ first rises through zero at 0.36 eV, but with an ε₂ of 20 that is too damped to count as a plasmon. The lowest zero that is sharp, or has little loss, is the plasmon at 18.71 eV. By axis, the lowest plasmons are: none under 8 eV (a zero at 0.36 eV is too damped) across c and 4.18 eV (a zero at 0.36 eV is too damped) along c.", "Up to 8 eV, the mean ε₂ of the transitions between bands has local peaks of 32 at 1.5 eV and 10 at 5.2 eV. It is already over 1 at 0.3 eV, the lowest energy that is looked at, so no onset is given. A clear window, in which it stays under 1 just above the plasmon, is looked for only where the plasmon lies under 5 eV.", "At 633 nm, by axis, ε is 2.8 + 26i across c and 8.9 + 17i along c. Depending on the polarisation, it reflects 56% across c and 46% along c, a contrast of 11 points by the unrounded values.", "Between 0.5 and 5 eV, a small sphere of it in water absorbs with its most prominent peak at 4.12 eV, where its cross-section for each volume is 74 μm² per μm³ and ε is −1.5 + 5.0i for the polarisation that absorbs most. The sphere's plasmon needs ε₁ near −3.5 and a small ε₂.", "From 7.15 eV to 7.45 eV, ε₁ is negative for one polarisation and positive for another, and that is the widest of several such stretches. But to count as hyperbolic it has to be larger in size than ε₂ in both, and no such range is 0.05 eV wide. Within that stretch it comes nearest at 7.32 eV, where ε is −2.4 + 4.5i across c and 0.51 + 4.2i along c.", "The remaining notes are on the crystal's structure and ground state.", "The crystal's relaxation began in space group Cmc2_1 with 6 atoms in the primitive cell, and ended within 0.03 Å of the higher symmetry of space group P6_3mc.", "The crystal lies 13 meV per atom above another structure of this formula, a measured one (COD 1537197) in space group P-3m1."]}, "run_times": {"this_property": ["r²SCAN+rVV10 single point with independent-particle optics (6 atoms, 384 k-points, 96-point k-mesh for the optics, 105 bands, k·p interpolation between the k-points): 83 s on 4 vCPUs (AMD EPYC)."]}}